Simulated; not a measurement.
{"formula": "SrRhV2O8", "space_group": "P-3m1", "property": "magnetic ground state among collinear orders", "method": {"name": "r²SCAN", "program": "dft", "known_error": "On oxides and halides that come out as metals without a U in our tests, it told rightly whether a magnet has a net moment or is an antiferromagnet in 25 of 44, and gave moments to 32 of 38 that have no magnetic order. Its competing phases and elements may have used any of our builds. Put on one zero, their energies agreed within 0.13 meV per atom in nine of ten, but about one magnetic run in fifty ended in another state."}, "notes": ["The moments are spins alone, and a site's is that within a sphere whose radius is about 0.4 of its atom's shortest bond. That holds only a third to three quarters of a 4d or 5d ion's spin.", "A label such as O2 counts that element's sites, in the structure's order.", "Without a U, r²SCAN can turn an insulating oxide or halide with moments into a metal.", "r²SCAN can give a metal moments that are too large, or that the real one lacks, and can choose the wrong order."], "caution": "Some of these results are doubtful; see the notes after them.", "values": {"magnetic_order": "ferromagnetic", "kind_of_order_is_decided_in_this_method": false, "net_moment_μB_per_formula_unit": 1.0, "magnetisation_T": 0.066, "site_moments_μB": {"Rh": 0.46, "O2": 0.07}, "spin_polarisation_at_fermi_level_percent": -100, "whole_band_gap_of_the_insulating_spin_eV": 2.29, "list_of_orders": [{"order": "spins opposed in none of the Rh–Rh pairs at 5.50 Å and all at 6.70 Å", "energy_meV_per_magnetic_atom": -1.9}, {"order": "parallel spins", "energy_meV_per_magnetic_atom": 0}, {"order": "spins opposed in 1/3 of the Rh–Rh pairs at 5.50 Å and all at 6.70 Å", "energy_meV_per_magnetic_atom": 18.6}, {"order": "spins opposed in 2/3 of the Rh–Rh pairs at 5.50 Å and none at 6.70 Å (0.3 μB on Rh)", "energy_meV_per_magnetic_atom": 46}]}, "structure": {"cell": {"a": 5.5, "c": 6.702}, "sites": [["Sr", "1a", 0, 0, 0], ["Rh", "1b", 0, 0, 0.5], ["V", "2d", "1/3", "2/3", 0.2446], ["O", "2d", "1/3", "2/3", 0.9998], ["O", "6i", 0.1599, 0.8401, 0.3194]], "relaxed_in": "r²SCAN", "starting_structure": "a calculated one from the Alexandria database"}, "ground_state": {"method": "r²SCAN", "program": "dft", "energy_above_hull_meV_per_atom": 92}, "notes_on_the_results": {"notes": ["By their coarse meshes of k-points, the list's energies can be several meV off.", "The polarisation is averaged over about 0.1 eV, and is negative since it favours the minority spin.", "The magnetic order is undecided, since the lowest states are too close to rank with confidence. One of them has opposed spins and no net moment, and the values are for another.", "No state is clearly lower than this one, of those found from 15 collinear starts. The list's distances and energies, per Rh, are from rougher runs with fewer k-points, on the structure relaxed from parallel spins. With the full k-points, and relaxed only where that promised a gain, the best other state lies 0.3 meV per Rh lower. That is so slight that parallel spins are shown by convention. The list leaves out further states, from +47 up.", "The Rh ions lie on a symmetry axis and, by a rough count from the net moment, may have their d level partly filled. Uniform strains that split it led to no clearly lower state, but no run started from a Jahn–Teller distortion that alternates from ion to ion. So r²SCAN could have missed a gap that needs such a distortion, or an order of the orbitals or charges.", "The ground state's Fermi level lies about 0.4 eV below a gap of about 1.6 eV, with 1 hole between them for every 12 atoms. It is a half-metal, with its gap in the majority spin.", "The ground state leaves out spin–orbit coupling, which is strong on Rh, and can change or remove the moments, and with them the order and any gap."]}}